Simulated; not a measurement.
{"step": "H2O* + Cl* → HCl* + OH*", "face": "RuAl(110)", "about": "Part of a network of reactions for the thermal atomic layer deposition of RuAl on itself. The slab was cut from the crystal at rev-vdW-DF2's lattice (a = 2.993 Å), and is 6.3 Å thick, with its lowest 50% of atoms held and Al and Ru outermost. In rev-vdW-DF2 its surface energy is 42% above that of the lowest face that was tried, (100), at chemical potentials midway between those of the film's equilibria with its two neighbouring solids. In rev-vdW-DF2's tests of this slab with Cl, CO and an adatom, a finer k-mesh than the energies' moved an energy of adsorption by up to 0.007 eV (0.4%), a wider cell (where the site was the same) by 0.01 eV (0.6%), and more held layers by 0.05 eV (2.7%), where the percentages are of those energies' mean size. The clean slab has no moment in rev-vdW-DF2, but r²SCAN+rVV10 has a magnetic state that is 1 meV an atom lower, which isn't used.", "method": "Plane-wave PAW DFT in our DFT code. rev-vdW-DF2 made the structures and vibrations, from starts that learned potentials proposed, and r²SCAN+rVV10, optB88-vdW and RPBE are single points on those structures. optB88-vdW is close kin to rev-vdW-DF2, so their agreement shows little, and RPBE has no dispersion, so it binds large fragments too weakly. A star marks what is adsorbed. Each fragment is alone in its cell on a clean face, where a film that grows is crowded and rough. Energies are electronic, with no zero-point energy unless they say so. The slab is Al32Ru32, with its lowest 32 atoms held, in a cell of 1.01 nm² by 22.5 Å, with a dipole correction. Its k-mesh is 2×2 shifted for structures and 3×3 for energies, which are extrapolated from a Gaussian smearing of 0.2 eV. Each energy had a search for lower electronic states. rev-vdW-DF2's also tested for a magnet, and the other methods have spin only where it found one. Wavenumbers are with the slab held still, so by the reduced mass the stretch of a bond to one of its atoms is too low, by up to about half where that atom is much the lighter. Reactants and products are each at their lowest found, and apart, from runs that aren't among those timed here. Atoms count as bonded within 1.22 times the sum of their covalent radii plus 0.1 Å, and hollows of different stacking aren't told apart.", "search": "The learned potential PET-MAD began 36 scans and 80 guesses with the bonds half made, and refined the lowest, which it also tried at 24 other places. Another learned potential climbed from 32 copies of the lowest tops. DFT tried 3 of the lowest paths, and a lower one may exist. Moves between sites and conformers are taken to be faster than the step. One calculator jumped between all these structures, which is the likely cause of any warning on its trajectory's energy.", "known_errors": ["Against 15 barriers of small molecules on Ru, Rh, Ir and NiAl, derived from measurements (three are those of functionals that match molecular beams, one of them RPBE), the mean absolute error was 0.41 eV (46% of the mean size) in rev-vdW-DF2, 0.50 (55%) in r²SCAN+rVV10, 0.35 (39%) in optB88-vdW and 0.16 (18%) in RPBE. On average rev-vdW-DF2 put the 7 from the gas 0.56 eV (77%) too low, the 5 splittings on the surface 0.29 eV (31%) too low and the 3 recombinations 0.28 eV (22%) too high. In rev-vdW-DF2, 29 differences between them of over 0.2 eV (0.87 on average) were 58% off, and 86% had the right sign. So rev-vdW-DF2 missed our pass mark (0.2 eV and 25%, with differences under 50% off and 85% right in sign). RPBE met it. Trends between faces are barely tested. No measured case had a halogen, a precursor or a large ligand, or was on Mo or a silicide.", "A random 162 steps were searched again on PET-MAD alone, about three times as hard and from another seed. In rev-vdW-DF2 its top was over 0.1 eV lower (about 14% of a typical barrier) in 24, and that much higher in 11. Only 10 of the lower ones were converged saddles that lead to the products, and those were at most 0.5 eV lower.", "As a test of the program alone, VASP made r²SCAN+rVV10 single points on the same structures for 1099 steps of smaller fragments without spin. Its barriers differed from our DFT code's by a mean 0.004 eV (0.6% of their mean size), and by at most 0.03."], "outcome": "The top is a saddle that was converged on DFT's forces, with a negative curvature along its mode. DFT relaxations from its two sides gave the structures before and after it. Those could stop at 0.05 eV/Å, so either may be a shelf and no true minimum.", "top_above_the_reactants_eV": {"rev-vdW-DF2": 0.94, "r²SCAN+rVV10": 0.97, "optB88-vdW": 0.88, "RPBE": 1.06, "range": "0.18 eV, 19% of their mean size (0.09 eV without RPBE)"}, "reaction_energy_eV": {"rev-vdW-DF2": 0.74, "r²SCAN+rVV10": 0.84, "optB88-vdW": 0.68, "RPBE": 0.84, "range": "0.16 eV, 21% of their mean size (0.16 eV without RPBE)", "signs": "agree"}, "rates": {"about": "By transition-state theory, at kT/h over the highest in free energy of the top and the two sides, with no tunnelling, diffusion or count of equivalent paths. Where two fragments meet, a constant is per site, and is to be multiplied by both coverages. The adsorbate's atoms vibrate harmonically on a rigid slab, with imaginary modes and those under 50 cm⁻¹ raised to that, which understates the entropy of what is loosely bound.", "°C": [200, 300, 400], "forward": {"rev-vdW-DF2_zero_point_change_to_the_top_eV": -0.12, "rev-vdW-DF2_prefactor_over_the_top_at_300_°C_per_s": "2.7e+12", "log10_rate_constant_per_s": {"rev-vdW-DF2": [3.7, 5.2, 6.3], "r²SCAN+rVV10": [3.4, 5.0, 6.1], "optB88-vdW": [4.3, 5.8, 6.8], "RPBE": [2.4, 4.2, 5.5], "range": [1.9, 1.6, 1.3], "range_without_RPBE": [0.9, 0.8, 0.7]}}, "backward": {"rev-vdW-DF2_zero_point_change_to_the_top_eV": -0.01, "rev-vdW-DF2_prefactor_over_the_top_at_300_°C_per_s": "2.8e+12", "log10_rate_constant_per_s": {"rev-vdW-DF2": [10.4, 10.8, 11.1], "r²SCAN+rVV10": [11.3, 11.5, 11.6], "optB88-vdW": [10.5, 10.8, 11.1], "RPBE": [10.2, 10.6, 10.9], "range": [1.1, 0.9, 0.7], "range_without_RPBE": [0.9, 0.7, 0.5]}}}, "in_rev-vdW-DF2": {"apart": {"H2O*": "O to 1 Ru", "Cl*": "Cl to 1 Al and 2 Ru", "HCl*": "Cl to 1 Ru", "OH*": "O to 2 Al"}, "along_the_path": {"before": {"eV_against_the_top_on_the_structures_mesh": -0.8, "parting_O1–H3_Å": 0.98, "forming_H3–Cl4_Å": 2.42, "bonded": "O to 1 Al; Cl to 1 Al and 2 Ru"}, "top": {"eV_against_the_top_on_the_structures_mesh": 0.0, "parting_O1–H3_Å": 3.47, "forming_H3–Cl4_Å": 1.3, "bonded": "O to 1 Al and 1 Ru; Cl to 1 Ru"}, "after": {"eV_against_the_top_on_the_structures_mesh": -0.12, "parting_O1–H3_Å": 3.86, "forming_H3–Cl4_Å": 1.3, "bonded": "O to 1 Al and 2 Ru; Cl to 1 Ru"}}, "at_the_top": {"bonds_to_the_slab_Å": {"O1–Al(s)": [1.84], "O1–Ru(s)": [2.2], "Cl4–Ru(s)": [2.55]}, "own_bonds_Å": {"O1–H2": 0.97, "H3–Cl4": 1.3}, "bader_charge_e": -0.72, "bader_charges_e": {"O1": -1.31, "H2": 0.57, "H3": 0.28, "Cl4": -0.26}, "work_function_eV": {"clean": 4.91, "with_it": 4.29}, "d_band_centre_of_the_bonded_atoms_when_clean_eV": -0.83, "largest_move_of_a_slab_atom_Å": 0.21, "wavenumbers_cm-1": "105i 54 65 136 162 263 300 379 450 619 2671 3637", "structure_Å": "O1 0.00 0.00 1.43; H2 -0.63 -0.23 2.13; H3 2.58 -1.78 2.91; Cl4 3.22 -0.68 2.60; Al(s) 0.75 -0.94 0.03; Ru(s) -0.31 1.66 0.02; Ru(s) 3.28 -0.81 0.05"}}, "run_times": ["a search for a fragment's poses with the learned potential PET-MAD (67 atoms): 88 s on 16 vCPUs (AMD EPYC).", "a search for a step's saddles with the learned potential PET-MAD (68 atoms): 2,992 s on 16 vCPUs (AMD EPYC).", "rev-vdW-DF2 search for a saddle and its ends in our DFT code, with the learned potential PET-MAD choosing the steps (68 atoms): 1,073 s on 16 vCPUs (Intel Xeon).", "rev-vdW-DF2 relaxation of a slab in our DFT code (64 atoms): 22 s on 16 vCPUs (AMD EPYC).", "rev-vdW-DF2 single point on a slab in our DFT code, with a search for lower electronic states, 3 runs (64 to 68 atoms): 40 to 566 s each on 16 vCPUs (AMD EPYC, Intel Xeon).", "r²SCAN+rVV10 single point on a slab in our DFT code, with a search for lower electronic states, 2 runs (64 to 68 atoms): 60 to 121 s each on 16 vCPUs (AMD EPYC).", "optB88-vdW single point on a slab in our DFT code, with a search for lower electronic states, 2 runs (64 to 68 atoms): 31 to 61 s each on 16 vCPUs (AMD EPYC, Intel Xeon).", "RPBE single point on a slab in our DFT code, with a search for lower electronic states, 2 runs (64 to 68 atoms): 22 to 46 s each on 16 vCPUs (Intel Xeon).", "searches for saddles and their ends with a learned potential, and not DFT (68 atoms): 23 s on one shared H100.", "rev-vdW-DF2 force constants of an adsorbate by finite differences in our DFT code (68 atoms): 248 s on 16 vCPUs (AMD EPYC)."]}